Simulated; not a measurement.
{"formula": "BaSrAuSi3", "space_group": "Fmmm", "property": "optical response and colour of a metal", "method": {"name": "r²SCAN", "program": "dft", "known_error": "In our tests on 21 metals, its reflectance near 633 nm missed the measured one by 4 percentage points in the median, but by 19 to 28 in copper, TiN and AuAl₂, and in an earlier test by 38 in VN."}, "notes": ["The spectrum is that of independent particles, without local fields or spin–orbit coupling. The free electrons' damping isn't calculated, but taken as 0.1 eV. The transitions between bands are smeared by 0.1 eV, and their lifetimes, which would smooth peaks and dips, are left out.", "A reflectance is a flat surface's at normal incidence, and the colour is that of its mirror reflection in daylight. They and ε are means over polarisations. The film is free-standing and has that mean ε, and the sunlight is AM1.5G. The sphere is far smaller than the wavelength, and a value for a range is a mean over photon energy. The dip is the lowest clear local minimum from 390 to 750 nm, and its place is only rough."], "caution": "Some of these results are doubtful; see the notes after them.", "values": {"unscreened_plasma_energy_of_free_electrons_eV": null, "polarisation_of_plasmon_and_onset": "none, as they are those of the mean ε", "lowest_plasmon_eV": null, "interband_onset_eV": null, "reflectance_percent": {"450 nm": 41, "550 nm": 42, "633 nm": 41, "650 nm": 40}, "permittivity_at_633_nm": {"ε1": 10, "ε2": 16}, "dip_in_reflectance": {"wavelength_nm": 730, "reflectance_percent": 38}, "interband_ε2": {"0.5 eV": 12, "0.75 eV": 18, "1 eV": 22, "1.25 eV": 10, "1.5 eV": 11, "2 eV": 16, "3 eV": 12, "5 eV": 7.4}, "colour_CIELAB": {"L*": 71, "a*": -2, "b*": 1, "C*": 2}, "sunlight_absorbed_by_an_opaque_piece_percent": 58, "daylight_through_a_10_nm_film_percent": 28, "width_of_hyperbolic_range_eV": 0.0, "absorption_of_a_small_sphere_in_water_um2_per_um3": {"400 to 700 nm": 11, "700 to 1350 nm": 6.1}, "mean_interband_ε2_from_800_to_2500_nm": 15}, "structure": {"cell": {"a": 8.434, "b": 9.691, "c": 14.666}, "sites": [["Ba", "8f", 0.25, 0.25, 0.25], ["Sr", "8h", 0, 0.2466, 0], ["Au", "8i", 0, 0, 0.3368], ["Si", "8i", 0, 0, 0.1618], ["Si", "16n", 0.2449, 0, 0.0803]], "relaxed_in": "r²SCAN", "starting_structure": "a calculated one from the Open Quantum Materials Database"}, "ground_state": {"method": "r²SCAN", "program": "dft", "energy_above_hull_meV_per_atom": 18, "magnetic_order": "none"}, "notes_on_the_results": {"notes": ["In this method it is a semimetal, whose few free carriers depend on how the Fermi level is smeared. Their plasma energy comes out about 1.4 eV (1.7 along a, 1.2 along b and 1.1 along c), which is too rough to count as a value, and the plasmon gets none either.", "Up to 8 eV, the mean ε₂ of the transitions between bands has local peaks of 26 at 0.9 eV, 16 at 2.1 eV and 15 at 3.4 eV. It is already over 1 at 0.3 eV, the lowest energy that is looked at, so no onset is given.", "At 633 nm, by axis, ε is 11 + 22i along a, 6.5 + 2.7i along b and 13 + 22i along c. Depending on the polarisation, it reflects 51% along a, 21% along b and 51% along c, a contrast of 29 points by the unrounded values.", "Between 0.5 and 5 eV, a small sphere of it in water absorbs with its most prominent peak at 1.56 eV, where its cross-section for each volume is 7.2 μm² per μm³ and ε is 2.2 + 5.2i for the polarisation that absorbs most. By 5 eV that cross-section has risen further, to 72. The sphere's plasmon needs ε₁ near −3.5 and a small ε₂.", "From 3.39 eV to 5.95 eV, ε₁ is negative for one polarisation and positive for another, and that is the widest of several such stretches. But to count as hyperbolic it has to be larger in size than ε₂ in both, and no such range is 0.05 eV wide. Within that stretch it comes nearest at 4.36 eV, where ε is −2.7 + 8.1i along a, 4.5 + 7.4i along b and −4.5 + 7.4i along c.", "The remaining notes are on the crystal's structure and ground state.", "Another structure of this formula, one from OQMD in space group Fmmm too but with its atoms arranged differently, lies 12 meV per atom below the crystal."]}, "run_times": {"this_property": ["r²SCAN single point with independent-particle optics (12 atoms, 180 k-points, 155 bands, k·p interpolation between the k-points): 1.8 min on 4 vCPUs (AMD EPYC)."]}}